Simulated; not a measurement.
{"formula": "Cs2AgBiBr6", "space_group": "Fm-3m", "property": "the elastic constants, and the bulk, shear and Young's moduli", "method": {"name": "small strains, starting from the crystal as relaxed in AM05", "program": "VASP 6.6.1", "run_in": "AM05", "as_run": ["VASP strained the relaxed crystal, in AM05."], "in_general": "The cell is strained slightly along each independent direction, its atoms are relaxed, and the elastic constants are read from the stresses, in the ground state's own method and magnetic order. The moduli are Hill's means for a dense polycrystal at 0 K. They say how a perfect crystal gives at first, and nothing of when it yields or breaks. Our DFT code, VASP or ABINIT gives the forces and stresses, and our own scripts fit the constants to them. Outside our DFT code they also relax the atoms, and they correct VASP's stress for its cutoff."}, "notes": ["VASP strained the relaxed crystal, in AM05."], "structure": {"cell": {"a": 11.309}, "sites": [["Cs", "8c", 0.25, 0.25, 0.25], ["Ag", "4a", 0, 0, 0], ["Bi", "4b", 0.5, 0.5, 0.5], ["Br", "24e", 0.2474, 0, 0]], "relaxed_in": "AM05", "starting_structure": "a calculated one from the Materials Project"}, "values": {"bulk_modulus_in_GPa": 22, "shear_modulus_in_GPa": 8, "Young's_modulus_in_GPa": 21}, "notes_on_the_results": {"notes": ["Elastic constants in GPa (atoms relaxed under strains of about 1%): C₁₁ = 34.9, C₁₂ = 16.2, C₄₄ = 7.1.", "A polycrystal, by Hill's mean: bulk modulus 22.4 GPa, shear modulus 7.9 GPa, Young's modulus 21.2 GPa, Poisson's ratio 0.34."]}, "run_times": {"this_calculation": ["The learned potential PET-OMat, finite-difference Hessian to precondition DFT's relaxation, 3 runs (10 atoms): 7 to 9 s each on 4 vCPUs (AMD EPYC), summing to 25 s.", "VASP, AM05 relaxation in a fixed cell for the elastic constants, 3 runs (10 atoms, 4×4×4 k-mesh): from 42 s (1 step) to 3.4 min (3 steps) on 16 vCPUs, summing to 7.5 min.", "Together these used 2.0 vCPU-hours."]}}